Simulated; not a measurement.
{"formula": "LaYO3", "space_group": "Ibca", "property": "core-level shift in X-ray photoemission", "of": {"line": "La 3d", "reference": "fcc lanthanum, in space group 225"}, "method": {"name": "r²SCAN without spin–orbit coupling, with a core electron taken out of one atom in a supercell of 40 atoms, and the valence electrons relaxed (ΔSCF). Our own script subtracts the reference crystal's result", "program": "VASP 6.6.1, with our DFT code and pydefect 0.10.1 for a charged supercell's images", "known_error": "We have set no line of La against a measurement, and it may miss by more than other elements' did. In our tests on 16 lines of oxides with a gap, 11 shifts were 0.4 to 1.5 eV above the measured ones, by 1.1 on average, and the others, which were Ti's and those of the narrow-gap Bi₂O₂Se, were up to 0.8 below them."}, "notes": ["The hole leaves the supercell charged. The screening part includes a correction of +0.61 eV for its periodic images, with the electrons' permittivity of 3.9 that our DFT code gives in r²SCAN.", "Counted from the valence band's top, as the known error's measurements of such crystals are too, a shift tells as much of that top as of the atom's charge. Counted from the Fermi level, as most spectra are, the line would lie higher by up to that top's real distance from the conduction band. The top is r²SCAN's, whose error differs between kinds of state, so a small shift between two crystals with unlike tops may be the functional's.", "A real line of La is often split, since a hole can change the filling of the f shell or couple to it, and this gives only one energy for it. The shell needn't screen the hole here as it does in the reference, which can itself shift the line by 1 eV or more. In our tests, a second code's shift was 0.7 eV lower than VASP's for La in LaN, and 1.2 for Ce in CeO₂.", "The sites of La are numbered as the structure lists them, and a value without a site is the mean over its atoms.", "A positive shift is a higher binding energy than the reference's. The initial-state part is from the level's depth in the ground state, and the screening part is positive where the hole is screened less well than in the reference. Satellites, vibrations and surfaces are left out.", "The level's depth is from the crystal's own cell, and the screening part from two runs of the supercell with the same settings, with the hole and without. There the hole's atom is a species of its own, and the others may have softer PAW files.", "The reference was calculated at its structure as relaxed in r²SCAN.", "The remaining notes are on the crystal's structure and ground state.", "The gap in r²SCAN is typically 20 to 30% too narrow, by our tests."], "caution": "The crystal's structure or ground state is in some doubt; see the notes after the results.", "values": {"binding_energy_shift_eV": 0.15, "initial_state_part_eV": -4.14, "screening_part_eV": 4.29, "binding_energy_shift_by_site_eV": {"La1": 0.1, "La2": 0.2}, "initial_state_part_by_site_eV": {"La1": -4.14, "La2": -4.13}, "screening_part_by_site_eV": {"La1": 4.24, "La2": 4.33}, "counted_from": "the valence band's top", "reference_counted_from": "the Fermi level"}, "structure": {"cell": {"a": 10.971, "b": 10.992, "c": 11.023}, "sites": [["La", "8a", 0, 0, 0], ["La", "8d", 0.25, 0.2236, 0], ["Y", "8c", 0.2182, 0, 0.25], ["Y", "8e", 0, 0.25, 0.2779], ["O", "16f", 0.098, 0.142, 0.1342], ["O", "16f", 0.1308, 0.1037, 0.8497], ["O", "16f", 0.1404, 0.1262, 0.3907]], "relaxed_in": "r²SCAN", "starting_structure": "an ordered model of a disordered alloy, made by putting other elements into a structure from the Materials Project or the Crystallography Open Database and relaxing it with the learned potential PET-OMat"}, "ground_state": {"method": "r²SCAN", "program": "our DFT code", "energy_above_hull_meV_per_atom": 32, "magnetic_order": "none"}, "notes_on_the_results": {"notes": ["Only the shift is given, since we have no measured line of the reference to set a scale.", "The remaining notes are on the crystal's structure and ground state.", "Another structure of this formula, one from the Materials Project in space group Pnma, lies 16 meV per atom below the crystal."]}, "run_times": {"this_property": ["Our DFT code, r²SCAN DFPT permittivity and Born charges with their ground state (40 atoms, 16 k-points, further k-points of its own for the field's response): 27 s on 16 vCPUs (AMD EPYC).", "pydefect, image-charge correction: 2 s on 4 vCPUs (AMD EPYC).", "Its runs, timed or not, include those on its reference."]}}